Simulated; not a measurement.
{"formula": "CaNi2O4", "space_group": "P-1", "property": "band gap and magnetic moments under pressure", "method": {"name": "r²SCAN+U (U = 2.4 eV on Ni), from cells of slightly less and more volume with the shape and atoms relaxed, at 0 K", "program": "dft", "known_error": "In our tests of r²SCAN on nine mostly stiff crystals without moments, the gap's dE/d ln V was on average 1.0 eV from the measured one and its dE/dP 7 meV per GPa, though a soft crystal's error per GPa can be many times that, and those tests say nothing of a magnet's slopes."}, "notes": ["The remaining notes are on the crystal's structure and ground state.", "In our tests on oxides, the gap in r²SCAN with a U missed measured ones by 0.5 eV on average, and was about as often too wide as too narrow.", "r²SCAN+U can choose the wrong magnetic order, or give one to a crystal that really has none.", "With a U, an order of the d orbitals can distort a crystal far more than it really does."], "caution": "Some of these results are doubtful; see the notes after them.", "values": {"gap_slope_with_pressure_meV_per_GPa": -8.3, "gap_slope_with_log_volume_eV": 0.96, "least_direct_gap_slope_with_log_volume_eV": 0.43, "log_moment_slope_with_log_volume": 0.68, "hydrostatic_bulk_modulus_GPa": 115}, "structure": {"cell": {"a": 3.089, "b": 4.858, "c": 5.517, "alpha": 97.78, "beta": 103.22, "gamma": 94.36}, "sites": [["Ca", "1a", 0, 0, 0], ["Ni", "2i", 0.2543, 0.7446, 0.4971], ["O", "2i", 0.1281, 0.3865, 0.3118], ["O", "2i", 0.3793, 0.0999, 0.7013]], "relaxed_in": "r²SCAN+U (U = 2.4 eV on Ni)", "starting_structure": "a calculated one from the Alexandria database"}, "ground_state": {"method": "r²SCAN+U", "program": "dft", "energy_above_hull_meV_per_atom": 52, "band_gap_eV": 0.84, "magnetic_order": "antiferromagnetic"}, "notes_on_the_results": {"notes": ["With 2% less and more volume (steps of 0.02 in ln V), and the shape and atoms relaxed, in the same magnetic order, the pressure changes by +2.43 and −2.17 GPa, which is a bulk modulus of 115 GPa. Each 1% of volume changes a by 0.34%, b by 0.33% and c by 0.32%, and the angles too.", "The r²SCAN+U gap changes by −20 meV when squeezed and by +19 meV when stretched, so dE/d ln V is 0.96 eV and dE/dP is −8.3 meV per GPa.", "The least direct gap changes by −9 meV when squeezed and by +8 meV when stretched, so its dE/d ln V is 0.43 eV and its dE/dP is −3.8 meV per GPa.", "The integral of the spin density's size, which is 0.40 μB per atom, changes by −1.36% when squeezed and by +1.38% when stretched, so d ln m/d ln V is 0.68.", "A slope of under 1 eV in the volume is within the method's error, so even its sign is unsure.", "The remaining notes are on the crystal's structure and ground state.", "The crystal's relaxation began in space group C2/m with 7 atoms in the primitive cell, and didn't keep that symmetry.", "Another structure of this formula, one from the Materials Project in space group Pnma, lies 42 meV per atom below the crystal."]}, "run_times": {"this_property": ["r²SCAN+U relaxation in a fixed cell, 9 runs (14 atoms, 294 k-points, spin-polarised): from 20 s (1 step) to 86 s (5 steps) on 16 vCPUs, summing to 6.3 min.", "r²SCAN+U single point with band energies, 3 runs (14 atoms, 294 k-points, spin-polarised): from 26 s (bands at 129 k-points) to 27 s (bands at 111 k-points) on 16 vCPUs (AMD EPYC), summing to 80 s.", "Together these used 2.0 vCPU-hours."]}}